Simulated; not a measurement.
{"formula": "Y6RuRh5", "space_group": "Cmmm", "property": "Bader charges", "method": {"name": "r²SCAN, with Bader's analysis of the density", "program": "our DFT code", "known_error": "In our tests on over 100 crystals, our DFT code's and VASP's mean charges of an element differed by 0.01 e in the median, and by about 0.3 e at most, in perchlorates, where our DFT code's match a calculation with all the electrons."}, "notes": ["A Bader charge is not an oxidation state: in a salt it's usually smaller, and in an alloy it also counts how the atoms share the space.", "Our own script averages the atoms' charges, and gives any maximum of the density on a bond between two like atoms of a non-metal or metalloid to those atoms.", "Electrons between the atoms, as in an electride, count as an atom's unless the density has a maximum there."], "values": {"mean_charges_e": {"Y": 1.6, "Ru": -1.6, "Rh": -1.59}, "mean_basin_volumes_Å3": {"Y": 14.5, "Ru": 25.4, "Rh": 25.2}}, "structure": {"cell": {"a": 4.823, "b": 14.459, "c": 6.83}, "sites": [["Y", "4k", 0, 0, 0.2485], ["Y", "8n", 0, 0.3341, 0.2492], ["Ru", "2b", 0.5, 0, 0], ["Rh", "2c", 0.5, 0, 0.5], ["Rh", "4i", 0, 0.1666, 0], ["Rh", "4j", 0, 0.1674, 0.5]], "relaxed_in": "r²SCAN", "starting_structure": "a calculated one from the Alexandria database"}, "ground_state": {"method": "r²SCAN", "program": "our DFT code", "energy_above_hull_meV_per_atom": 0, "magnetic_order": "none"}, "run_times": {"this_property": ["Our DFT code, r²SCAN single point with Bader charges (12 atoms, 420 k-points): 16 s on 16 vCPUs (AMD EPYC)."]}}